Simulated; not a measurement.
{"formula": "Rh4GaSb", "space_group": "Cmcm", "property": "Mössbauer parameters", "of": {"nucleus": "121Sb"}, "method": {"name": "r²SCAN", "program": "dft", "known_error": "In our tests its isomer shifts missed 16 measured ones by 0.5 mm/s on average, and its quadrupole couplings missed 83 measured ones of various elements, three of them Sb's, by 10% in the median."}, "notes": ["The parameters are for atoms at rest. Velocities are for the γ ray of 37.13 keV. The coupling is eQVzz, for the ground level's tabulated quadrupole moment Q of −543 mb (Stone, IAEA, INDC(NDS)-0833, 2021).", "The isomer shift is against InSb, from the density at the nucleus by a straight line that is fitted to the measured shifts of 16 sites. In our tests that line put InSb itself at +0.47 mm/s, and not at zero. How well it ranks similar crystals hasn't been tested.", "Spin–orbit coupling is left out, which can move the gradients at and beside Sb. In our tests it moved some heavy elements' by next to nothing, and Bi's in Bi₂Se₃ by over half."], "structure": {"cell": {"a": 4.001, "b": 12.416, "c": 7.172}, "sites": [["Rh", "4a", 0, 0, 0], ["Rh", "4c", 0, 0.1566, 0.25], ["Rh", "8f", 0, 0.3425, 0.0221], ["Ga", "4c", 0, 0.518, 0.25], ["Sb", "4c", 0, 0.8123, 0.25]], "relaxed_in": "r²SCAN", "starting_structure": "a calculated one from the Alexandria database"}, "values": {"sites": {"Sb": {"isomer_shift_mm_per_s": 2.35, "quadrupole_coupling_mm_per_s": -8.54, "Vzz_1e21_V_per_m2": 19.5, "asymmetry": 0.27, "Vzz_axis": "along b"}}}, "ground_state": {"method": "r²SCAN", "program": "dft", "energy_above_hull_meV_per_atom": 37, "magnetic_order": "none"}, "notes_on_the_results": {"notes": ["By Löwdin's projections, Sb's valence shell holds 1.46 s and 3.16 p electrons, of which the p orbital along the axis of Vzz holds 0.94 electrons, and the two across it 1.11 each on average. These counts move charge from anions to cations, so they compare only between sites with like neighbours, and to about 0.03 electron. In our tests an imbalance of under 0.2 electron followed the gradient poorly. In a few test crystals an s electron was worth about −19 mm/s of shift, and a p electron +1."]}, "run_times": {"this_property": ["r²SCAN single point with electric field gradients (12 atoms, 1,120 k-points): 21 s on 16 vCPUs (AMD EPYC).", "r²SCAN single point with electric field gradients (12 atoms, 480 k-points): 35 s on 4 vCPUs (AMD EPYC).", "r²SCAN single point (12 atoms, 480 k-points): 42 s on 4 vCPUs (AMD EPYC).", "Together these used 11 vCPU-minutes."]}}